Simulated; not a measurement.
{"material": "amorphous Sc₀.₈Ti₀.₂O₀.₉₇N₀.₄₂ on SiGe", "family": "amorphous insulators on silicon, germanium and other cubic channels", "design": {"channel": "SiGe", "host": "Sc", "guest": "Ti", "share": 0.2, "nitrogen": 0.3}, "what": "one cell of amorphous Sc₀.₈Ti₀.₂O₀.₉₇N₀.₄₂", "formula": "Sc37Ti9N19O45", "method": "Quenched from the melt with the learned potential PET-MAD, which also gave the vibrations, and relaxed with its cell in r²SCAN (our DFT code). The gap with vibrations is from one snapshot, so its difference from the gap at rest is noisy. A gap is at Γ. It passes over one filled level for every 20 anions, and up to as many empty ones that are spread over fewer than ten atoms. The optical permittivity is from r²SCAN in VASP.", "check_against_measurements": {"summary": "This method failed its check, against internal photoemission from one group on 12 channels and photoemission from seven groups on silicon. Between channels, a change in the insulator's conduction edge over the channel's valence edge was 0.68 eV off (root mean square), where 0.5 was allowed and predicting no change gives 0.70. A change of insulator was 0.69 eV off for electrons, against 0.64, and 0.87 for holes, against 0.92. Without silica, both were about twice as far off as predicting no change. Against internal photoemission, the conduction edges of insulators other than silica lay 0.5 eV too low on silicon, on average, and 0.5 eV too high on germanium. Barriers for holes were 0.7 eV too high on average, and Al₂O₃'s and HfO₂'s on silicon 0.9 to 2.3 eV too high. Nine of the alloy channels weren't compared, SiGe among them. The channel's gap, which the barrier for electrons subtracts, is unchecked, as are the density, the permittivity and the bonds.", "properties": {}}, "caveats": ["By our own rule, a cell is partly crystallised if its cations' strongest Bragg peak is over half a perfect crystal's. Glassy ones have 0.15 to 0.4 of it, and some lie between.", "The hybrid's gaps of these glasses can miss those of real films by about 2 eV either way. Silica's is 9.9 eV against a measured 8.9 (Afanas'ev and Stesmans, 2000)."], "quench_ps": 14.7, "partly_crystallised": false, "density_g_cm3": 3.587, "optical_permittivity_zz": 5.183, "gap_ev": {"r2scan": 2.923, "hse06": 3.682, "dielectric_dependent_pbe0": 3.969, "dielectric_dependent_pbe0_with_vibrations": 3.679}, "cations": {"Sc": {"anions_around": 5.622, "median_bond_angstrom": 2.125}, "Ti": {"anions_around": 4.667, "median_bond_angstrom": 1.909}}, "largest_force_left_ev_angstrom": 0.025, "structure_from_learned_potential": {"lattice_angstrom": [[11.198, 0.0, 0.0], [0.0, 11.198, 0.0], [0.0, 0.0, 11.198]], "sites_fractional": [["O", 0.8703, 0.2695, 0.2071], ["Sc", 0.6527, 0.2844, 0.5517], ["O", 0.6579, 0.3674, 0.1374], ["N", 0.9904, 0.0146, 0.9985], ["Sc", 0.1158, 0.961, 0.1397], ["O", 0.4276, 0.7227, 0.404], ["Sc", 0.9692, 0.1899, 0.3502], ["N", 0.6167, 0.7107, 0.2014], ["O", 0.2778, 0.0316, 0.0923], ["Sc", 0.3722, 0.5486, 0.4113], ["O", 0.8477, 0.6411, 0.6865], ["Ti", 0.3833, 0.384, 0.6147], ["O", 0.3125, 0.3634, 0.1569], ["Sc", 0.948, 0.7951, 0.6961], ["O", 0.5302, 0.7516, 0.9649], ["O", 0.5974, 0.1393, 0.4336], ["O", 0.5069, 0.4726, 0.5246], ["Sc", 0.8389, 0.9546, 0.2555], ["Sc", 0.1974, 0.4766, 0.0546], ["O", 0.4958, 0.989, 0.0441], ["O", 0.4748, 0.9155, 0.2758], ["Sc", 0.9179, 0.6881, 0.1476], ["Sc", 0.9505, 0.1099, 0.6142], ["Ti", 0.0579, 0.0213, 0.8461], ["Sc", 0.0801, 0.3197, 0.8408], ["O", 0.7633, 0.1469, 0.627], ["N", 0.9156, 0.9675, 0.7773], ["N", 0.0552, 0.5459, 0.1481], ["Sc", 0.1433, 0.6556, 0.5218], ["Sc", 0.8563, 0.7277, 0.4457], ["O", 0.9487, 0.293, 0.5444], ["N", 0.4761, 0.2399, 0.6269], ["Ti", 0.5907, 0.7602, 0.3512], ["N", 0.5683, 0.6576, 0.721], ["O", 0.3405, 0.129, 0.8231], ["Sc", 0.8965, 0.4631, 0.593], ["O", 0.3208, 0.0955, 0.3196], ["Sc", 0.9216, 0.5714, 0.8411], ["N", 0.0943, 0.328, 0.3442], ["Sc", 0.7109, 0.0069, 0.5031], ["O", 0.9953, 0.4399, 0.7382], ["Sc", 0.6741, 0.5038, 0.294], ["Sc", 0.2208, 0.5302, 0.7473], ["N", 0.9465, 0.7454, 0.8975], ["O", 0.7137, 0.9037, 0.9043], ["O", 0.5279, 0.516, 0.9867], ["N", 0.7323, 0.0645, 0.1395], ["Sc", 0.1384, 0.7279, 0.9201], ["Sc", 0.7378, 0.0599, 0.7839], ["O", 0.8167, 0.4948, 0.9667], ["O", 0.9999, 0.3037, 0.001], ["O", 0.8165, 0.8338, 0.1022], ["O", 0.1106, 0.6975, 0.7052], ["Sc", 0.2727, 0.8131, 0.7101], ["Ti", 0.4801, 0.3498, 0.1323], ["O", 0.0859, 0.7887, 0.0878], ["O", 0.7126, 0.8744, 0.3778], ["N", 0.9215, 0.8832, 0.532], ["O", 0.3207, 0.3119, 0.4448], ["O", 0.1092, 0.5432, 0.905], ["N", 0.2766, 0.5404, 0.5706], ["O", 0.9453, 0.778, 0.2967], ["Ti", 0.6295, 0.5678, 0.5937], ["Sc", 0.1329, 0.2844, 0.5308], ["O", 0.5781, 0.0933, 0.8415], ["O", 0.5069, 0.1908, 0.196], ["Sc", 0.343, 0.9847, 0.9235], ["Sc", 0.3402, 0.8852, 0.411], ["Sc", 0.1819, 0.7012, 0.2114], ["N", 0.4936, 0.2903, 0.975], ["O", 0.8427, 0.5401, 0.2367], ["O", 0.2951, 0.6301, 0.0955], ["O", 0.2255, 0.3343, 0.6881], ["O", 0.8128, 0.0997, 0.3836], ["O", 0.0512, 0.1654, 0.7599], ["Sc", 0.2454, 0.2627, 0.2864], ["Sc", 0.0691, 0.9382, 0.4232], ["Sc", 0.4792, 0.6345, 0.1066], ["Sc", 0.5847, 0.8244, 0.7955], ["O", 0.4216, 0.9003, 0.7783], ["N", 0.9769, 0.5831, 0.4796], ["O", 0.2035, 0.8665, 0.289], ["Ti", 0.3744, 0.2925, 0.8546], ["N", 0.3147, 0.6705, 0.8286], ["N", 0.0865, 0.1071, 0.4944], ["O", 0.2398, 0.3427, 0.9291], ["O", 0.4021, 0.9986, 0.5405], ["N", 0.1847, 0.9045, 0.8489], ["Sc", 0.6059, 0.1358, 0.0148], ["Sc", 0.6985, 0.2044, 0.2763], ["Sc", 0.9109, 0.4205, 0.1068], ["Sc", 0.6333, 0.8601, 0.0752], ["N", 0.0073, 0.0337, 0.2597], ["O", 0.697, 0.3547, 0.3899], ["O", 0.1994, 0.5936, 0.3521], ["O", 0.7554, 0.22, 0.9359], ["N", 0.4115, 0.4453, 0.7733], ["O", 0.6381, 0.9495, 0.6649], ["Sc", 0.4233, 0.1553, 0.462], ["Sc", 0.0343, 0.4978, 0.3281], ["N", 0.6774, 0.6382, 0.4442], ["O", 0.2092, 0.8312, 0.5282], ["Sc", 0.4726, 0.0623, 0.7011], ["Ti", 0.416, 0.0385, 0.1907], ["Sc", 0.8831, 0.1593, 0.0604], ["Sc", 0.6677, 0.3925, 0.9575], ["Ti", 0.8784, 0.884, 0.948], ["Ti", 0.4625, 0.596, 0.8398], ["O", 0.4879, 0.4969, 0.2443], ["O", 0.719, 0.4328, 0.6391]]}, "structure_after_r2scan": {"lattice_angstrom": [[11.247, 0.301, -0.095], [0.301, 11.058, 0.101], [-0.095, 0.101, 11.476]], "sites_fractional": [["O", 0.8625, 0.2657, 0.2075], ["Sc", 0.6539, 0.2786, 0.5455], ["O", 0.6493, 0.3838, 0.1539], ["N", 0.9889, 0.0093, 0.9948], ["Sc", 0.118, 0.9576, 0.1399], ["O", 0.4222, 0.7273, 0.3967], ["Sc", 0.963, 0.1798, 0.3437], ["N", 0.5965, 0.7196, 0.1833], ["O", 0.2835, 0.006, 0.0877], ["Sc", 0.3747, 0.5518, 0.4131], ["O", 0.8533, 0.6305, 0.7162], ["Ti", 0.3711, 0.3725, 0.608], ["O", 0.3061, 0.3622, 0.1568], ["Sc", 0.944, 0.782, 0.6947], ["O", 0.4972, 0.8112, 0.9652], ["O", 0.6102, 0.1309, 0.4305], ["O", 0.5045, 0.4647, 0.5198], ["Sc", 0.8388, 0.9479, 0.2446], ["Sc", 0.199, 0.4782, 0.0547], ["O", 0.5018, 0.0249, 0.0503], ["O", 0.4692, 0.9259, 0.2793], ["Sc", 0.9201, 0.6817, 0.1465], ["Sc", 0.9531, 0.117, 0.6256], ["Ti", 0.0594, 0.006, 0.8493], ["Sc", 0.0849, 0.3023, 0.8545], ["O", 0.7697, 0.1346, 0.6157], ["N", 0.9188, 0.9608, 0.773], ["N", 0.063, 0.5416, 0.1593], ["Sc", 0.1445, 0.6555, 0.527], ["Sc", 0.848, 0.722, 0.4323], ["O", 0.9588, 0.2969, 0.5786], ["N", 0.4819, 0.233, 0.6016], ["Ti", 0.5788, 0.7663, 0.3325], ["N", 0.5607, 0.6568, 0.7001], ["O", 0.3603, 0.1295, 0.8366], ["Sc", 0.902, 0.4716, 0.6189], ["O", 0.3044, 0.1036, 0.3072], ["Sc", 0.9323, 0.57, 0.8675], ["N", 0.0762, 0.3268, 0.3504], ["Sc", 0.7287, 0.9906, 0.495], ["O", 0.0095, 0.4388, 0.7631], ["Sc", 0.6752, 0.4996, 0.2958], ["Sc", 0.213, 0.5182, 0.753], ["N", 0.958, 0.7487, 0.9018], ["O", 0.7105, 0.8953, 0.8943], ["O", 0.5497, 0.5566, 0.9518], ["N", 0.7317, 0.0629, 0.1274], ["Sc", 0.1513, 0.7307, 0.9364], ["Sc", 0.7355, 0.0352, 0.7618], ["O", 0.8298, 0.5121, 0.0016], ["O", 0.014, 0.3011, 0.0144], ["O", 0.8147, 0.8298, 0.0958], ["O", 0.1133, 0.6961, 0.7025], ["Sc", 0.2724, 0.8043, 0.7133], ["Ti", 0.4753, 0.3534, 0.1601], ["O", 0.0825, 0.7857, 0.0966], ["O", 0.7083, 0.8687, 0.3606], ["N", 0.9039, 0.8711, 0.5279], ["O", 0.3121, 0.3136, 0.4418], ["O", 0.1152, 0.5565, 0.9141], ["N", 0.2834, 0.5427, 0.5801], ["O", 0.9463, 0.7721, 0.2951], ["Ti", 0.6196, 0.5629, 0.5742], ["Sc", 0.1276, 0.2726, 0.527], ["O", 0.5931, 0.1179, 0.8235], ["O", 0.4977, 0.2019, 0.2313], ["Sc", 0.3649, 0.9656, 0.9259], ["Sc", 0.3307, 0.8918, 0.4121], ["Sc", 0.1825, 0.6965, 0.2186], ["N", 0.4975, 0.3101, 0.9971], ["O", 0.8498, 0.5405, 0.2528], ["O", 0.2886, 0.6384, 0.0869], ["O", 0.2244, 0.328, 0.6726], ["O", 0.8148, 0.0854, 0.3709], ["O", 0.0642, 0.1519, 0.769], ["Sc", 0.2355, 0.2767, 0.2901], ["Sc", 0.056, 0.9278, 0.4256], ["Sc", 0.4685, 0.6658, 0.0656], ["Sc", 0.5787, 0.817, 0.7836], ["O", 0.4192, 0.9026, 0.76], ["N", 0.9745, 0.5846, 0.4958], ["O", 0.1953, 0.863, 0.2937], ["Ti", 0.3885, 0.2908, 0.8724], ["N", 0.3204, 0.6568, 0.8278], ["N", 0.0707, 0.0966, 0.4931], ["O", 0.2425, 0.3548, 0.9169], ["O", 0.3988, 0.0081, 0.5288], ["N", 0.1977, 0.8968, 0.8561], ["Sc", 0.6152, 0.153, 0.993], ["Sc", 0.6933, 0.1991, 0.2781], ["Sc", 0.9274, 0.4133, 0.1266], ["Sc", 0.635, 0.8816, 0.0687], ["N", 0.0007, 0.0326, 0.2476], ["O", 0.6991, 0.3459, 0.3868], ["O", 0.1955, 0.5904, 0.3621], ["O", 0.7602, 0.2533, 0.9592], ["N", 0.4185, 0.4187, 0.7665], ["O", 0.6348, 0.9405, 0.6576], ["Sc", 0.4348, 0.1556, 0.4409], ["Sc", 0.0278, 0.5056, 0.3413], ["N", 0.6682, 0.6382, 0.4316], ["O", 0.205, 0.8334, 0.5289], ["Sc", 0.467, 0.0696, 0.6914], ["Ti", 0.4083, 0.0462, 0.1879], ["Sc", 0.8837, 0.158, 0.066], ["Sc", 0.6754, 0.417, 0.9868], ["Ti", 0.8778, 0.8826, 0.9464], ["Ti", 0.4641, 0.5735, 0.8069], ["O", 0.4762, 0.4915, 0.2604], ["O", 0.7237, 0.4346, 0.6208]]}, "run_times": ["r²SCAN and HSE06 on the channel's crystal in our DFT code (8 atoms): 40 s on 16 vCPUs (AMD EPYC).", "melt, quench and vibrations of the glass with PET-MAD, 6 runs (110 atoms): 1,039 to 2,743 s each on 4 vCPUs (AMD EPYC, Intel Xeon).", "r²SCAN relaxation of the glass in our DFT code, 6 runs (110 atoms): 439 to 828 s each on 16 vCPUs (Intel Xeon).", "levels of the glass in our DFT code, once with HSE06 and twice with dielectric-dependent PBE0, 6 runs (110 atoms): 447 to 686 s each on 16 vCPUs (AMD EPYC, Intel Xeon).", "melt and quench of the insulator on the channel with PET-MAD, 10 runs (231 atoms): 838 to 1,572 s each on 16 vCPUs (AMD EPYC, Intel Xeon).", "r²SCAN relaxation of the stack in our DFT code, 10 runs (231 atoms): 245 to 659 s each on 16 vCPUs (AMD EPYC, Intel Xeon)."]}